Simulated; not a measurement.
{"formula": "Y6As2PS3", "space_group": "C2/m", "property": "Bader charges", "method": {"name": "r²SCAN, with Bader's analysis of the density", "program": "our DFT code", "known_error": "In our tests on over 100 crystals, our DFT code's and VASP's mean charges of an element differed by 0.01 e in the median, and by about 0.3 e at most, in perchlorates, where our DFT code's match a calculation with all the electrons."}, "notes": ["A Bader charge is not an oxidation state: in a salt it's usually smaller, and in an alloy it also counts how the atoms share the space.", "Our own script averages the atoms' charges, and gives any maximum of the density on a bond between two like atoms of a non-metal or metalloid to those atoms.", "Electrons between the atoms, as in an electride, count as an atom's unless the density has a maximum there."], "values": {"mean_charges_e": {"Y": 1.79, "As": -1.93, "P": -2.05, "S": -1.61}, "mean_basin_volumes_Å3": {"Y": 15.4, "As": 31.9, "P": 30.4, "S": 28.5}}, "structure": {"cell": {"a": 17.434, "b": 4.005, "c": 7.994, "beta": 103.05}, "sites": [["Y", "4i", 0.1636, 0, 0.0807], ["Y", "4i", 0.1662, 0, 0.5837], ["Y", "4i", 0.4996, 0, 0.2417], ["As", "4i", 0.3334, 0, 0.6667], ["P", "2a", 0, 0, 0], ["S", "2c", 0, 0, 0.5], ["S", "4i", 0.3327, 0, 0.1666]], "relaxed_in": "r²SCAN", "starting_structure": "a calculated one from the Alexandria database"}, "ground_state": {"method": "r²SCAN", "program": "our DFT code", "energy_above_hull_meV_per_atom": 7, "magnetic_order": "none"}, "run_times": {"this_property": ["Our DFT code, r²SCAN single point with Bader charges (12 atoms, 384 k-points): 16 s on 16 vCPUs (AMD EPYC)."]}}